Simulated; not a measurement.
{"formula": "TmAcWO6", "space_group": "P312", "property": "point defect", "of": {"defect": "Mg on Ac's site"}, "method": {"name": "DD-RSH-CAM supercell at one k-point, with the atoms held where r²SCAN left them after a search in PBEsol, and corrected for its size", "program": "VASP 6.6.1, with our DFT code for the band gap and the permittivities, and pydefect 0.10.1 for the correction", "known_error": "Four deep acceptors' levels were 0.4 to 1.2 eV deeper than measured."}, "notes": ["Charges from +3 to −1 were calculated, in a supercell of 54 atoms whose images lie 9.5 Å apart. There, at one mean-value k-point, away from Γ, VASP relaxed 16 defect structures with PBEsol, and then, with r²SCAN, the best at each charge that the defect held. A relaxation stops, often at its first step in the second functional, once it is predicted to gain under 4 meV more in the first or 8 meV in the second, and that gain is counted. One that runs out of steps may have up to 50 meV left. The size correction (after Kumagai and Oba) uses a static permittivity of 22 to 23 by axis.", "Only the nearest neighbours are listed, so longer bonds may be left out.", "The remaining notes are on the crystal's structure and ground state.", "Tm is calculated as trivalent, with its 4f electrons held in the core, so their moment and levels are left out. Its PAW file is pslibrary's, regenerated with an added f projector that was set by agreement with VASP.", "Tm's empty 4f level may really lie below the conduction band, and narrow the gap.", "The gap in r²SCAN is usually too narrow, unless a real 4f level lies inside it.", "With spin–orbit coupling a gap in r²SCAN is usually too narrow, so it needn't be nearer the real one than the gap without.", "The ground state's values with spin–orbit coupling are our DFT code's without it, plus the changes that VASP finds in r²SCAN, since our DFT code can't add it with our PAW files that hold 4f electrons in the core."], "caution": "Some of these results are doubtful; see the notes after them.", "structure": {"cell": {"a": 5.498, "c": 5.224}, "sites": [["Tm", "1a", 0, 0, 0], ["Ac", "1d", "1/3", "2/3", 0.5], ["W", "1e", "2/3", "1/3", 0], ["O", "6l", 0.3692, 0.0546, 0.7906]], "relaxed_in": "r²SCAN", "starting_structure": "a calculated one from the Alexandria database"}, "values": {"host_band_gap_eV": 6.04, "stable_charges": null, "transition_levels": [{"charges": "+2/0", "above_valence_band_eV": null, "below_conduction_band_eV": null}, {"charges": "0/-1", "above_valence_band_eV": 2.23, "below_conduction_band_eV": 3.81}]}, "ground_state": {"method": "r²SCAN", "program": "our DFT code", "energy_above_hull_meV_per_atom": 65, "magnetic_order_without_4f_moments": "none"}, "notes_on_the_results": {"notes": ["VASP then ran DD-RSH-CAM on four of the defect's structures and on the perfect cell, with the atoms held. Those are the states that were stable in r²SCAN or might become so, and the hybrid hasn't tested any other charge. The valence-band top is the perfect cell's highest level, moved by r²SCAN's step from its k-point to the true top, and the gap of 6.0 eV is DD-RSH-CAM's by our DFT code. These values leave out spin–orbit coupling, which narrows the ground state's gap by 0.13 eV. The 4f electrons of Tm are held in the core, so any band edge, level or trapping that they would bring is left out. DD-RSH-CAM's share of exact exchange falls from 100% at short range to 25% at long range, which is the inverse of the crystal's electronic permittivity, and is half way between at 0.3 Å. Where a band edge is made of d levels whose shell isn't full, DD-RSH-CAM's gap can be far too wide: by 1 to 3 eV in the monoxides from MnO to NiO (Liu et al., 2020, J. Phys.: Condens. Matter 32, 015502). In our tests it is 0.7 eV too wide in TiO₂, whose shell is empty, and in LiCoO₂, whose cobalt has no moment, it is 6.5 eV where HSE06 gives 4.2.", "The study in r²SCAN has these doubts. The closed shell at a charge of +1 came out unstable beside a stable open one, from whose structure it wasn't started. So a lower form or spin of it may have been missed, and its energy and levels aren't settled. By this method a hole also traps itself in the perfect crystal, by 0.78 eV, so no more than the rest of its depth binds it to the defect. The hybrid ran only on its structures, so a level beside a charge of +1 isn't settled here either.", "As the Fermi level rises through the gap, the defect's charge seems to go from +2 to 0, then −1. (+2/0) isn't settled, and came out 1.74 eV above the valence-band top and 4.30 eV below the conduction-band bottom. It takes more than one electron at once (negative U), and there the charge +1 lies 0.22 eV higher. (0/−1) lies 2.23 eV above the valence-band top and 3.81 eV below the conduction-band bottom.", "Counting from the valence-band top, the study from r²SCAN's energies, in HSE06's gap of 4.7 eV, has (+2/0) unsettled at 0.65 eV; (0/−1) at 1.12 eV. That puts (0/−1) 3.55 eV below HSE06's conduction-band bottom. That study's energy at a charge of 0 isn't plain r²SCAN's, whose self-interaction tends to spread a carrier. The trapped hole's energy is taken from its orbital, as calculated in the same structure without that carrier. Not all of that study's levels are settled.", "At a charge of −1, it has 4 O at 1.97 to 2.09 Å, where Ac had 6 O at 2.54 Å (of which 3 O are now 3.58 to 3.75 Å away), and lies 1.5 Å off the site. At a charge of 0, with one unpaired electron and 76% of the atoms' spin on one O, it has 4 O at 1.98 to 2.09 Å, where Ac had 6 O at 2.54 Å (of which 3 O are now 3.50 to 3.78 Å away), and lies 1.5 Å off the site. At a charge of +2, with one unpaired electron and 69% of the atoms' spin on one O, it has 3 O at 1.95 to 1.99 Å, where Ac had 6 O at 2.54 Å (of which 3 O are now 3.05 to 3.18 Å away), and lies 0.9 Å off the site, and one O atom has moved 1.2 Å off its site, and two O have formed a bond of 1.37 Å.", "At a charge of +2, DD-RSH-CAM leaves a force of 1.9 eV/Å, net of any in the perfect cell, on an atom, so that state might gain up to some tenths of an eV by relaxing. With self-interaction taken out, the study in r²SCAN traps a hole 1.12 eV from the valence-band top, at a charge of 0. Methods can differ by half an eV or more on such a carrier, even on one structure.", "The remaining notes are on the crystal's structure and ground state.", "The ground state's band edges weren't searched for again with spin–orbit coupling, so its gap with that may be too wide."]}, "run_times": {"this_property": ["Our DFT code, r²SCAN DFPT permittivity and Born charges with their ground state (9 atoms, 81 k-points, 160-point k-mesh for the field's response in a reduced basis, 432-point k-mesh for the sum of the electric susceptibility): 6.9 min on 4 vCPUs (Intel Xeon).", "Our DFT code, RPA@r²SCAN dielectric matrix at one q-point with its ground state (9 atoms, 3 k-points, 1,228 empty bands, 150 eV screening cutoff): 13 s on 16 vCPUs (Intel Xeon).", "Our DFT code, DD-RSH-CAM single point (9 atoms, 4×4×4 k-mesh): 65 s on 16 vCPUs (Intel Xeon).", "Our DFT code, DD-RSH-CAM's screened stand-in single point with band energies (9 atoms, 4×4×4 k-mesh, bands at 1 k-point): 60 s on 16 vCPUs (Intel Xeon).", "Our DFT code, r²SCAN single point (9 atoms, 81 k-points): 8 s on 4 vCPUs (Intel Xeon).", "Our DFT code, HSE06 single point with band energies (9 atoms, 4×4×4 k-mesh, bands at 1 k-point): 1.9 min on 16 vCPUs (Intel Xeon).", "Our DFT code, r²SCAN single point with band energies (9 atoms, 150 k-points, bands at 4 k-points): 15 s on 4 vCPUs (Intel Xeon).", "Our DFT code, r²SCAN DFPT Γ-point phonons, permittivity and Born charges with their ground state (9 atoms, 81 k-points, 160-point k-mesh for the field's response in a reduced basis, 432-point k-mesh for the sum of the electric susceptibility): 3.6 min on 16 vCPUs (Intel Xeon).", "pydefect, finite-size charge corrections, 29 runs: 2 to 4 s each on 4 vCPUs (AMD EPYC), summing to 84 s.", "Its runs, timed or not, include those on the perfect crystal, and the semilocal search for the defect's structures."]}}